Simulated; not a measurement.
{"formula": "Nb6Mo5Cu", "space_group": "Immm", "property": "electric field gradients and quadrupole couplings", "method": {"name": "r²SCAN", "program": "dft", "known_error": "In our tests on 74 crystals, 83 quadrupole couplings of various elements lay typically 10% from the measured ones, and within 25% four times in five, though small ones can be far off."}, "caution": "Some of these results are doubtful; see the notes after them.", "structure": {"cell": {"a": 4.515, "b": 6.426, "c": 13.613}, "sites": [["Nb", "4g", 0, 0.2449, 0], ["Nb", "8l", 0, 0.2512, 0.3328], ["Mo", "2b", 0, 0.5, 0.5], ["Mo", "4i", 0, 0, 0.1671], ["Mo", "4j", 0.5, 0, 0.338], ["Cu", "2c", 0.5, 0.5, 0]], "relaxed_in": "r²SCAN", "starting_structure": "a calculated one from the Alexandria database"}, "values": {"sites": null}, "ground_state": {"method": "r²SCAN", "program": "dft", "energy_above_hull_meV_per_atom": 53, "magnetic_order": "none"}, "notes_on_the_results": {"notes": ["The gradients are for atoms at rest. Vzz is the tensor's principal value of largest size, in 10²¹ V/m², and η its asymmetry. C_Q is the size of eQVzz/h, for ⁶³Cu, which has spin 3/2 and Q = −220 mb (Stone, IAEA, INDC(NDS)-0833, 2021). A site's number counts its element's sites in the structure's order. None is given as a value, since a gradient at Cu didn't settle.", "The gradient at Cu didn't settle, since its Vzz of about +0.17 changes by 0.10 on a coarser mesh of k-points.", "Vzz at other sites: Nb1 +2.78, Nb2 −1.17, Mo1 +7.51, Mo2 −0.34, Mo3 −4.12 (with η = 0.85, so of unsure sign). Vzz at Mo2 is unsure, since it changes much with the k-points.", "At another element's site that isn't called unsure, a coarser mesh of k-points may change the gradient by up to a quarter, or by 0.04 × 10²¹ V/m² where it is small."]}, "run_times": {"this_property": ["r²SCAN single point with electric field gradients, 2 runs (12 atoms): 10 s (480 k-points) and 16 s (960 k-points) on 16 vCPUs (AMD EPYC)."]}}